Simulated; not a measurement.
{"formula": "Ti3Ni4Bi4", "space_group": "I-42m", "property": "lattice thermal conductivity", "of": {"temperature_K": 300}, "method": {"name": "the phonons' Boltzmann equation with three-phonon, four-phonon and isotope scattering, and wave-like tunnelling between branches, on forces from r²SCAN", "program": "The DFT code, phono3py 4.13 and FourPhonon 1.3, with our own scripts for the force constants", "known_error": "In our test of r²SCAN near 300 K on 44 crystals that are bonded in three dimensions, it lay typically 13% above single crystals' measured values and 50% above polycrystals', and one in ten was off by a factor of 2."}, "notes": ["The crystal is taken as perfectly ordered, and any mixing of its elements on one kind of site, as in a solid solution, would usually lower the conductivity, and greatly if their masses differ widely.", "The conductivity is a mean over directions, for the perfect lattice as it is at 0 K, whether or not that survives to this temperature.", "The force constants were fitted to the forces in 126 randomly displaced supercells, with Born charges found by perturbation theory with r²SCAN.", "The strongest bonds set the cubic forces' share, which says little of a loosely held atom.", "The carriers' medians are weighted by the heat that each mode carries, and that of the free path needn't be the product of the other two. These medians follow whichever modes still carry the heat, so more scattering can raise them.", "Branches are counted from the lowest at each wavevector.", "The phonons' mesh has 810 wavevectors, and a listed mode's share of the heat is that of all its equivalent wavevectors together. The modes nearest Γ also stand for the longer waves that the mesh misses, so their shares, and those of the lowest frequencies, depend on the mesh.", "Tunnelling between branches is in the conductivity, and is left out of the shares of the heat and of the medians.", "The grains' walls are taken to scatter every phonon. The values by axis within one grain include tunnelling.", "An element's sites are numbered in the order in which the structure lists them.", "Wavevectors q are in the reciprocal axes of the conventional cell.", "The vibrations are calculated without spin–orbit coupling, which can shift them with such heavy atoms.", "The remaining notes are on the crystal's structure and ground state.", "Without spin–orbit coupling, the gap in r²SCAN of a compound of Pb, Bi or Po can be far wider than the real one, as it is in PbTe and Bi₂Te₃."], "structure": {"cell": {"a": 6.024, "c": 11.875}, "sites": [["Ti", "2a", 0, 0, 0], ["Ti", "4d", 0, 0.5, 0.25], ["Ni", "8i", 0.2308, 0.2308, 0.1303], ["Bi", "4c", 0, 0.5, 0], ["Bi", "4e", 0, 0, 0.2702]], "relaxed_in": "r²SCAN", "starting_structure": "a calculated one from the Open Quantum Materials Database"}, "values": {"conductivity_W_per_m_K": 7.9, "conductivity_by_axis_W_per_m_K": {"a": 8.1, "b": 8.1, "c": 7.5}, "isotopically_pure_conductivity_W_per_m_K": 8.0, "conductivity_in_100_nm_grains_W_per_m_K": 3.8, "conductivity_by_axis_within_one_100_nm_grain_W_per_m_K": {"a": 4.0, "b": 4.0, "c": 3.4}, "frequency_below_which_heat_is_carried_in_100_nm_grains_cm-1": {"50%": 56, "90%": 112}, "percent_of_heat_by_the_lowest_three_branches_in_100_nm_grains": 68, "lattice_thermal_diffusivity_mm2_per_s": 4.0, "isochoric_heat_capacity_MJ_per_m3_K": 1.99, "heat_carriers": {"median_free_path_nm": 110, "median_speed_km_per_s": 2.2, "median_lifetime_ps": 50, "percent_of_heat_capacity_that_carries_half_the_heat": 0.73}, "frequency_below_which_heat_is_carried_cm-1": {"50%": 44, "90%": 87}, "percent_of_heat_by_frequency_cm-1": {"0 to 20": 10, "20 to 40": 31, "40 to 60": 32, "60 to 80": 14, "80 to 100": 5, "100 to 120": 4, "over 120": 4}, "percent_of_heat_by_branch": {"1": 22, "2": 28, "3": 32, "4": 2, "5": 3, "6": 1, "7 to 33": 10}, "modes_that_carry_the_most_heat": [{"branch": 3, "at": "q = (1/9, 0, 1/5)", "equivalent_wavevectors": 8, "frequency_cm-1": 36, "speed_km_per_s": 4.1, "lifetime_ps": 69, "percent_of_heat": 4.3}, {"branch": 3, "at": "q = (1/9, 0, 0)", "equivalent_wavevectors": 4, "frequency_cm-1": 27, "speed_km_per_s": 4.3, "lifetime_ps": 90, "percent_of_heat": 3.8}, {"branch": 3, "at": "q = (1/9, 1/9, 1/5)", "equivalent_wavevectors": 8, "frequency_cm-1": 44, "speed_km_per_s": 4.0, "lifetime_ps": 60, "percent_of_heat": 3.2}, {"branch": 1, "at": "q = (1/9, 0, 0)", "equivalent_wavevectors": 4, "frequency_cm-1": 15, "speed_km_per_s": 2.4, "lifetime_ps": 240, "percent_of_heat": 3.1}, {"branch": 3, "at": "q = (2/9, 1/9, 1/5)", "equivalent_wavevectors": 16, "frequency_cm-1": 60, "speed_km_per_s": 3.0, "lifetime_ps": 53, "percent_of_heat": 2.8}, {"branch": 2, "at": "q = (1/9, 0, 1/5)", "equivalent_wavevectors": 8, "frequency_cm-1": 20, "speed_km_per_s": 2.4, "lifetime_ps": 120, "percent_of_heat": 2.6}, {"branch": 2, "at": "q = (1/9, 0, 0)", "equivalent_wavevectors": 4, "frequency_cm-1": 15, "speed_km_per_s": 2.4, "lifetime_ps": 180, "percent_of_heat": 2.5}, {"branch": 3, "at": "q = (0, 0, 1/5)", "equivalent_wavevectors": 2, "frequency_cm-1": 24, "speed_km_per_s": 4.2, "lifetime_ps": 120, "percent_of_heat": 2.1}], "heat_capacity_weighted_anharmonic_linewidth_percent_of_frequency": 0.5, "cubic_forces_at_classical_thermal_displacements_percent_of_harmonic": 15, "four_phonon_percent_of_heat_carrying_phonons_scattering": 5, "tunnelling_percent_of_conductivity": 1}, "ground_state": {"method": "r²SCAN", "program": "dft", "energy_above_hull_meV_per_atom": 0, "magnetic_order": "none"}, "notes_on_the_results": {"notes": ["The conductivity would be 5% higher without four-phonon scattering, and unchanged in the relaxation-time approximation.", "Our own correction for the longest sound waves, which phono3py's mesh samples poorly, gives 13% of the conductivity.", "By the fitted force constants, the lowest optical mode at Γ is 78 cm⁻¹, moving the atoms mostly perpendicular to c, with 90% of its kinetic energy on Bi (65% on Bi1 and 26% on Bi2); and the lowest mode of the waves that double the cell, at q = (1/2, 1/2, 0), is 52 cm⁻¹, moving the atoms mostly perpendicular to c, with 87% of its kinetic energy on Bi (87% on Bi1) and 11% on Ni. A mode can be low because its atoms are heavy, so these shares needn't show which atom is held most loosely.", "A separate calculation of its harmonic spectrum, by frozen waves, found no imaginary mode at its own wavevectors."]}, "run_times": {"this_property": ["Drawing of randomly displaced supercells: 1 s on 4 vCPUs (AMD EPYC).", "r²SCAN single point, 104 runs: from 11 s (33 atoms, 18 k-points) to 40 s (55 atoms, 12 k-points) on 16 vCPUs, summing to 34 min.", "r²SCAN single point, 26 runs (33 atoms): from 31 s (9 k-points) to 46 s (12 k-points) on 4 vCPUs (Intel Xeon), summing to 18 min.", "r²SCAN DFPT permittivity and Born charges with their ground state (11 atoms, 5×5×5 k-mesh, further k-points of its own for the field's response): 21 s on 16 vCPUs (AMD EPYC).", "phono3py and FourPhonon, phonon Boltzmann transport with three-phonon scattering and randomly sampled four-phonon processes, after a fit of force constants to given forces (11 atoms, 810 three-phonon q-points): 3.2 min on 16 vCPUs (AMD EPYC).", "Together these used 11 vCPU-hours."]}}